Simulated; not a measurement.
{"formula": "Sc2RhB6", "space_group": "Pbam", "property": "orbital make-up of the electronic states", "method": {"name": "r²SCAN, with Löwdin's projections of the states", "program": "our DFT code", "known_error": "In our tests on 61 crystals, our DFT code and VASP agreed within 0.05 eV on a centre and 1 point on a share nine times in ten, but another choice of orbitals often changes a share by 10 to 60% of itself, and typically moves a centre by 0.1 eV, or by 0.3 for an early metal's d and 0.7 for a metal's p."}, "notes": ["Our DFT code projects the states on free atoms' orbitals, made orthogonal by Löwdin's method, and our own script averages over energy, so counts and shares are approximate.", "A shell's centre is the mean energy of the middle 80% of its filled states, over all its element's atoms, and its marks are the means around their 10% and 90% points. Its count includes its share of the bonds, so a formally empty shell has one too.", "Energies are from the Fermi level, and states are counted down to −12 eV, or −17 for Sc 3d and B 2p. A shell may have gaps between its marks, so its centre is a mean and needn't be a level. Weight in a distant band can pull a mark far out, and the centre too.", "Densities of states are of both spins, and are converged to about 5%, except beside narrow peaks and in dips. Those at the Fermi level are averaged over about 0.1 eV, so beside a steep edge they take in its tail.", "The rest of the states lies in shells that aren't named, such as most elements' outer s, or in no orbital, as between the atoms. Most metals' empty p shells aren't projected on, so their neighbours' counts and shares take in part of that weight.", "The d shell of Sc is wide enough to take in part of the neighbours' states, so its weight in the filled states and at the Fermi level can be too high."], "values": {"filled_shells": {"Sc 3d": {"electrons_per_atom": 1.8, "centre_eV": -3.48, "lower_mark_eV": -8.8, "upper_mark_eV": -0.5}, "Rh 4d": {"electrons_per_atom": 7.9, "centre_eV": -4.41, "lower_mark_eV": -7.6, "upper_mark_eV": -2.0}, "B 2p": {"electrons_per_atom": 2.6, "centre_eV": -4.95, "lower_mark_eV": -9.8, "upper_mark_eV": -2.0}}, "states_at_the_fermi_level_per_eV_per_atom": 0.3, "mean_states_per_eV_per_atom_in_ranges_from_the_fermi_level": {"−1.5 to 0 eV": 0.15, "−0.3 to 0 eV": 0.26, "0 to 0.3 eV": 0.31, "0 to 1.5 eV": 0.29}, "shares_at_the_fermi_level_percent": {"Sc 3d": 43, "B 2p": 28, "Rh 4d": 24, "the rest": 4}, "states_at_the_fermi_level_per_eV_per_atom_of_its_element": {"Sc 3d": 0.6, "Rh 4d": 0.66, "B 2p": 0.13}}, "structure": {"cell": {"a": 8.9, "b": 11.182, "c": 3.452}, "sites": [["Sc", "4g", 0.0558, 0.1261, 0], ["Sc", "4g", 0.1814, 0.4144, 0], ["Rh", "4g", 0.1406, 0.6803, 0], ["B", "4h", 0.0201, 0.287, 0.5], ["B", "4h", 0.0541, 0.5637, 0.5], ["B", "4h", 0.1034, 0.972, 0.5], ["B", "4h", 0.1314, 0.8187, 0.5], ["B", "4h", 0.204, 0.2377, 0.5], ["B", "4h", 0.2478, 0.0782, 0.5]], "relaxed_in": "r²SCAN", "starting_structure": "a calculated one from the Materials Project"}, "ground_state": {"method": "r²SCAN", "program": "our DFT code", "energy_above_hull_meV_per_atom": 0, "magnetic_order": "none"}, "notes_on_the_results": {"notes": ["Within 1.5 eV of the Fermi level the density of states, per eV and atom and averaged over about 0.1 eV, is highest (0.35) at +0.50 eV. Within 1.5 eV of the Fermi level it is lowest (0.059) at −0.95 eV."]}, "run_times": {"this_property": ["Our DFT code, r²SCAN single point with density of states (36 atoms, 160 k-points, 912-point k-mesh for the density of states): 1.9 min on 16 vCPUs (AMD EPYC)."]}}